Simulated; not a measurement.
{"formula": "HgCdTe2", "space_group": "P3m1", "property": "point defect", "of": {"defect": "Hg on Cd's site"}, "method": {"name": "r²SCAN+rVV10 supercell at one k-point, searched from several starting structures in PBEsol, corrected for its size, and set against HSE06's band edges", "program": "VASP 6.6.1, with our DFT code for the band edges and the permittivity, and pydefect 0.10.1 for the correction", "known_error": "This sort of defect wasn't checked systematically, but donors' levels deeper than 0.1 eV were 0.4 eV from measured ones on average, and anion vacancies' 0.6 eV; formation energies were 0.5 eV off for Schottky and Frenkel pairs, nearly all in halides, and a like calculation of neutral oxygen vacancies was 0.8 eV off."}, "notes": ["An electron that might trap itself beside it wasn't sought. Only the nearest neighbours are listed, so longer bonds may be left out.", "The remaining notes are on the crystal's structure and ground state.", "With spin–orbit coupling a gap in r²SCAN+rVV10 is usually too narrow, so it needn't be nearer the real one than the gap without."], "caution": "Some of these results are doubtful; see the notes after them.", "values": {"host_band_gap_eV": 0.61, "stable_charges": [0], "transition_levels": [], "formation_energy_with_fermi_level_at_valence_band_top_eV": {"0": 0.0}, "formation_energy_with_fermi_level_in_mid_gap_eV": 0.0, "growth_for_these_energies": {"favours_the_defect": "most", "chemical_potentials_from_elements_at_0_K_eV": {"Hg": 0.0, "Cd": -0.71}, "in_equilibrium_with": ["the phases into which the crystal would decompose, in its place", "solid CdTe from the Materials Project", "solid HgTe from the Materials Project"]}}, "structure": {"cell": {"a": 4.606, "c": 7.556}, "sites": [["Hg", "1a", 0, 0, 0], ["Cd", "1b", "1/3", "2/3", 0.4985], ["Te", "1a", 0, 0, 0.3747], ["Te", "1b", "1/3", "2/3", 0.8731]], "relaxed_in": "r²SCAN+rVV10", "starting_structure": "a calculated one from the Open Quantum Materials Database"}, "ground_state": {"method": "r²SCAN+rVV10", "program": "our DFT code", "energy_above_hull_meV_per_atom": 9, "magnetic_order": "none"}, "notes_on_the_results": {"notes": ["Charges from +2 to −2 were calculated, in a supercell of 48 atoms whose images lie 11.9 Å apart. There, at one mean-value k-point, away from Γ, VASP relaxed 17 defect structures with PBEsol, and then, with r²SCAN+rVV10, the best at each charge that the defect held. A relaxation stops, often at its first step in the second functional, once it is predicted to gain under 4 meV more in the first or 8 meV in the second, and that gain is counted. One that runs out of steps may have up to 50 meV left. The size correction (after Kumagai and Oba) uses a static permittivity of 14.0 to 14.4 by axis, from our DFT code's perturbation theory with r²SCAN. That functional gives this crystal a direct gap of only 0.24 eV, so the permittivity is a rough one, from a coarse k-mesh that avoids the points of high symmetry.", "Aligned by the mean electrostatic potential, HSE06's valence-band top lies 0.20 eV below r²SCAN+rVV10's, and its conduction-band bottom 0.21 eV above r²SCAN+rVV10's, whose gap is 0.20 eV with the supercell's settings. Spin–orbit coupling is left out, and may narrow that gap by up to a few tenths of an eV. Unless it is said below, a deep level stays put while those edges move, so its depth changes by that edge's shift.", "The defect is neutral at every Fermi level, with no level in the gap.", "At a charge of 0, it has 4 Te at 2.83 Å, where Cd had 4 Te at 2.82 Å.", "These energies put the crystal 9 meV per atom above its competing phases of other formulas, which is within the functional's error, so it is taken as level with them, which narrows the chemical potentials' range or fixes them.", "With the Fermi level at the valence-band top, the formation energy is 1.26 eV at a charge of +2. By these runs that charge is never stable, and in a larger cell the defect may not keep it.", "Another form of this crystal is 5 meV per atom lower, so this one may be unstable to a distortion that this supercell can't hold.", "The remaining notes are on the crystal's structure and ground state.", "In r²SCAN+rVV10, a gap as narrow as this crystal's is often half the real one, or less."]}, "run_times": {"this_property": ["Our DFT code, r²SCAN single point, 2 runs (4 atoms): 4 s (75 k-points) and 8 s (320 k-points) on 4 vCPUs (AMD EPYC).", "Our DFT code, r²SCAN single point with band energies, 4 runs (4 atoms, 196 k-points): from 7 s (bands at 7 k-points) to 11 s (bands at 117 k-points) on 4 vCPUs (AMD EPYC), summing to 35 s.", "Our DFT code, HSE06 single point (4 atoms, 144 k-points): 26 s on 16 vCPUs (AMD EPYC).", "Our DFT code, HSE06 single point with band energies (4 atoms, 144 k-points, bands at 4 k-points): 45 s on 16 vCPUs (AMD EPYC).", "Our DFT code, r²SCAN DFPT permittivity and Born charges with their ground state (4 atoms, 75 k-points): 2.5 min on 4 vCPUs (AMD EPYC).", "Our DFT code, r²SCAN DFPT Γ-point phonons with their ground state (4 atoms, 75 k-points): 6.7 min on 4 vCPUs (AMD EPYC).", "pydefect, finite-size charge corrections, 14 runs: 2 to 4 s each on 4 vCPUs, summing to 35 s.", "Its runs, timed or not, include those on the perfect crystal, and any on an element, but not those behind its hull of competing phases."]}}